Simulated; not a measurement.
{"material": "amorphous Ge₁₈Te₄₄Se₃₈", "nominal_atomic_percent": {"Ge": 18.0, "Se": 38.0, "Te": 44.0}, "how_its_cells_were_made": "A learned potential (a NEP) cooled 6 melts of about 100 atoms (starting temperature 1200 K) at 0.7 K/ps, under 0.3 GPa, and another, PET-MAD, annealed them. VASP, in r²SCAN+rVV10 without spin, then relaxed each glass's atoms and volume at 0 K. The melts were cooled under a load, which was chosen to bring six trial glasses near their measured densities. So fast a quench leaves more disorder than a real glass has, and the composition may really crystallise or unmix.", "cell": "Number 2 of 6. One cell's values scatter about the glass's.", "atoms_in_the_cell": {"Ge": 18, "Se": 38, "Te": 44}, "structure": {"method": "A learned potential's quench, last relaxed in r²SCAN+rVV10 by our DFT code.", "cubic_cell_side_angstrom": 14.835, "positions_angstrom": {"Ge": [[12.32, 11.05, 0.84], [3.69, 3.11, 6.24], [1.83, 13.29, 6.54], [12.37, 13.66, 11.45], [10.31, 13.46, 13.78], [12.67, 7.49, 1.85], [8.4, 0.85, 4.77], [10.6, 5.25, 1.44], [4.76, 10.95, 12.73], [3.25, 10.02, 6.41], [1.63, 7.82, 2.43], [10.68, 1.52, 8.97], [14.36, 11.16, 13.37], [13.02, 3.76, 10.62], [6.42, 8.33, 11.27], [7.34, 6.46, 3.0], [10.9, 6.55, 10.31], [2.44, 9.83, 0.31]], "Se": [[6.16, 2.62, 11.16], [10.72, 0.48, 5.33], [1.27, 10.16, 2.34], [3.8, 11.72, 14.81], [8.33, 4.65, 1.82], [5.22, 5.88, 3.92], [11.16, 7.11, 0.06], [4.35, 8.62, 12.42], [3.92, 12.25, 6.89], [4.55, 9.27, 4.54], [11.94, 5.77, 3.33], [10.72, 2.99, 10.82], [8.75, 7.5, 4.63], [14.25, 12.45, 0.52], [7.08, 11.24, 13.0], [10.42, 12.31, 11.65], [0.08, 11.94, 7.37], [14.33, 2.39, 12.07], [8.55, 0.67, 2.42], [12.47, 9.68, 2.82], [3.45, 7.73, 0.85], [12.1, 0.14, 13.42], [13.08, 6.05, 11.16], [1.69, 13.57, 4.17], [6.76, 14.24, 5.62], [8.4, 0.01, 13.69], [3.88, 5.16, 7.44], [5.86, 6.42, 9.99], [12.38, 9.85, 13.66], [1.27, 9.59, 13.07], [10.3, 12.28, 1.07], [3.76, 8.62, 8.23], [14.43, 12.43, 11.37], [11.21, 3.25, 0.29], [1.4, 2.7, 5.55], [10.72, 8.92, 10.35], [6.69, 8.43, 1.82], [14.8, 6.88, 0.97]], "Te": [[5.16, 11.37, 3.24], [14.45, 1.63, 2.14], [1.76, 0.45, 8.16], [8.53, 0.17, 8.64], [7.17, 3.2, 13.44], [11.62, 1.99, 2.47], [9.85, 12.45, 8.43], [5.49, 5.22, 14.13], [14.49, 3.91, 14.12], [14.11, 14.41, 4.08], [0.63, 9.82, 5.98], [6.83, 9.31, 7.44], [7.36, 3.05, 8.88], [10.72, 5.83, 7.73], [11.04, 12.22, 5.93], [5.35, 3.33, 4.17], [2.38, 4.4, 13.63], [14.04, 3.32, 8.24], [4.42, 1.23, 7.97], [9.13, 5.51, 11.91], [2.63, 0.54, 1.22], [3.7, 3.23, 0.92], [2.9, 3.96, 9.51], [1.91, 6.22, 10.77], [6.54, 13.45, 14.74], [7.44, 6.67, 8.01], [8.2, 3.32, 5.71], [1.72, 6.78, 4.77], [11.33, 9.48, 6.28], [6.08, 0.79, 1.79], [1.62, 14.77, 13.54], [8.26, 7.84, 13.06], [0.83, 4.2, 3.57], [12.87, 0.07, 9.2], [7.28, 10.41, 9.94], [8.87, 9.37, 2.83], [7.58, 12.03, 4.34], [13.55, 5.87, 7.38], [10.96, 2.86, 6.58], [12.62, 9.35, 8.67], [3.57, 12.08, 10.73], [5.16, 14.27, 10.93], [1.23, 7.87, 8.64], [3.32, 1.31, 11.96]]}}, "density": {"method": "The volume that VASP's r²SCAN+rVV10 gave after the learned potential's quench.", "known_error": "It was about 4% under the measured density in 32 chalcogenide glasses and films.", "g_per_cm3": 5.05}, "thermal_conductivity": {"method": "Calculated by the harmonic theory of Allen and Feldman, in r²SCAN+rVV10 without spin, by our plane-wave PAW DFT code. That relaxed the cell's atoms again at its volume, to 0.003 eV/Å, and found its force constants by perturbation theory, at 300 eV and Γ. They were interpolated to 4×4×4 wavevectors. The long-ranged forces of the Born charges are left out in this cell, where the filled and empty levels at that k-point, which may be a defect's, lie within 0.5 eV, and the levels there are smeared by 0.05 eV. A mode's diffusivity sums its couplings to the others by the heat flux, and we gave that sum's delta function a Gaussian's standard deviation of 0.31 meV, which is four spacings of the lower half of the modes. The modes have Bose–Einstein statistics, and the structure is frozen at every temperature. Anharmonicity, the long free paths of sound waves, any electrons' heat and a film's interfaces are left out.", "known_error": "It usually reads low, and it failed its check on changes. For about 35 chalcogenide glasses and films at room temperature, it gave a median of about 0.75 of the measured value, and 0.6 to 1.15 for eight in ten. Most bulk selenides read about 0.7, as did Ge₂Sb₂Te₅, the best-measured film, while one laboratory's films and two Te-rich glasses mostly read high. It followed the changes among bulk Ge–Ga–Se glasses, but among like tellurides it did worse than assuming none. Other temperatures are unchecked, and many such glasses soften or crystallise below 600 K.", "cautions": ["Some of these results are doubtful; see the notes after them."], "at_300_k_w_per_m_k": 0.134, "along_x_y_and_z_at_300_k_w_per_m_k": [0.148, 0.14, 0.115], "by_temperature_w_per_m_k": {"100 K": 0.127, "150 K": 0.131, "200 K": 0.133, "250 K": 0.134, "300 K": 0.134, "400 K": 0.135, "500 K": 0.135, "600 K": 0.135}, "notes_on_the_results": {"cautions": ["In this cell, some interpolated modes away from Γ are imaginary, and are left out."]}}, "run_times": ["r²SCAN+rVV10 relaxation, perturbation theory and Allen–Feldman sums in our DFT code (100 atoms): 2,892 s on 16 vCPUs (AMD EPYC)."]}